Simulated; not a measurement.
{"formula": "Ti5FeRh4", "space_group": "P4/mmm", "property": "optical response and colour of a metal", "method": {"name": "r²SCAN", "program": "dft", "known_error": "In our tests on 21 metals, its reflectance near 633 nm missed the measured one by 4 percentage points in the median, but by 19 to 28 in copper, TiN and AuAl₂, and in an earlier test by 38 in VN."}, "notes": ["The spectrum is that of independent particles, without local fields or spin–orbit coupling. The free electrons' damping isn't calculated, but taken as 0.1 eV. The transitions between bands are smeared by 0.1 eV, and their lifetimes, which would smooth peaks and dips, are left out.", "A reflectance is a flat surface's at normal incidence, and the colour is that of its mirror reflection in daylight. They and ε are means over polarisations. The film is free-standing and has that mean ε, and the sunlight is AM1.5G. The sphere is far smaller than the wavelength, and a value for a range is a mean over photon energy. The dip is the lowest clear local minimum from 390 to 750 nm, and its place is only rough.", "These are the figures of the magnetic order that is given, and can change much with that order. The plasma energy and colour can be far off if the moments are false.", "The lowest plasmon is taken as the first energy at which ε₁ rises through zero with an ε₂ under 2, or under 5 if that zero is sharp. The strongest peak of energy loss can lie far higher. Over 8 eV ε₁ often grazes zero, so the plasmon can be many eV wide, and another zero could have counted. Its energy hasn't been tested against measurement.", "The remaining notes are on the crystal's structure and ground state.", "r²SCAN puts the magnetic metals Cr, Fe and Co too low in energy beside many of their compounds, so one that has been made can seem unstable, most of all where that element is among its competing phases.", "r²SCAN can give a metal moments that are too large, or that the real one lacks, and can choose the wrong order."], "structure": {"cell": {"a": 2.986, "c": 16.219}, "sites": [["Ti", "1a", 0, 0, 0], ["Ti", "2g", 0, 0, 0.2065], ["Ti", "2g", 0, 0, 0.41], ["Fe", "1d", 0.5, 0.5, 0.5], ["Rh", "2h", 0.5, 0.5, 0.1097], ["Rh", "2h", 0.5, 0.5, 0.3071]], "relaxed_in": "r²SCAN", "starting_structure": "a calculated one from the Alexandria database"}, "values": {"unscreened_plasma_energy_of_free_electrons_eV": 3.89, "least_unscreened_plasma_energy_over_polarisations_eV": 3.83, "polarisation_of_plasmon_and_onset": "none, as they are those of the mean ε", "lowest_plasmon_eV": 10.95, "interband_onset_eV": null, "reflectance_percent": {"450 nm": 49, "550 nm": 47, "633 nm": 52, "650 nm": 53}, "permittivity_at_633_nm": {"ε1": 1.0, "ε2": 19}, "dip_in_reflectance": {"wavelength_nm": 510, "reflectance_percent": 45}, "interband_ε2": {"0.5 eV": 75, "0.75 eV": 59, "1 eV": 37, "1.25 eV": 33, "1.5 eV": 27, "2 eV": 18, "3 eV": 21, "5 eV": 13}, "colour_CIELAB": {"L*": 75, "a*": 5, "b*": -1, "C*": 5}, "sunlight_absorbed_by_an_opaque_piece_percent": 42, "daylight_through_a_10_nm_film_percent": 26, "width_of_hyperbolic_range_eV": 0.0, "absorption_of_a_small_sphere_in_water_um2_per_um3": {"400 to 700 nm": 11, "700 to 1350 nm": 5.1}, "mean_interband_ε2_from_800_to_2500_nm": 44}, "ground_state": {"method": "r²SCAN", "program": "dft", "energy_above_hull_meV_per_atom": 17, "magnetic_order": "ferrimagnetic"}, "notes_on_the_results": {"notes": ["The free electrons' plasma energy is 3.89 eV (3.9 across c and 3.8 along c). The mean ε₁ first rises through zero at 1.84 eV, but with an ε₂ of 20 that is too damped to count as a plasmon. The lowest zero that is sharp, or has little loss, is the plasmon at 10.95 eV.", "Up to 8 eV, the mean ε₂ of the transitions between bands has a local peak of 24 at 3.6 eV. It is already over 1 at 0.3 eV, the lowest energy that is looked at, so no onset is given. A clear window, in which it stays under 1 just above the plasmon, is looked for only where the plasmon lies under 5 eV.", "At 633 nm, depending on the polarisation, it reflects 54% across c and 47% along c, a contrast of 7 points.", "The absorption of a small sphere of it in water has no strong, clear peak between 0.5 and 5 eV, but rises to 37 μm² per μm³ by 5 eV. The sphere's plasmon needs ε₁ near −3.5 and a small ε₂.", "From 1.61 eV to 1.92 eV, ε₁ is negative for one polarisation and positive for another, and that is the widest of several such stretches. But to count as hyperbolic it has to be larger in size than ε₂ in both, and no such range is 0.05 eV wide. Within that stretch it comes nearest at 1.74 eV, where ε is −2.3 + 24i across c and 1.7 + 18i along c."]}, "run_times": {"this_property": ["r²SCAN single point with independent-particle optics (10 atoms, 1,152 k-points, 170 bands, k·p interpolation between the k-points, spin-polarised): 2.2 min on 16 vCPUs (AMD EPYC)."]}}